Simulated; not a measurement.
{"formula": "BaSrZn2Ga2", "space_group": "P-3m1", "property": "magnetic ground state among collinear orders", "method": {"name": "r²SCAN", "program": "dft", "known_error": "On metals with no moment on V to Ni or in an f shell in our tests, it told rightly whether a magnet has a net moment or is an antiferromagnet in 4 of 7, gave moments to 7 of 18 that have no magnetic order, and made weak magnets' moments several times too large. Its competing phases and elements may have used any of our builds. Put on one zero, their energies agreed within 0.13 meV per atom in nine of ten, but about one magnetic run in fifty ended in another state."}, "notes": ["The moments are spins alone, and a site's is that within a sphere whose radius is about 0.4 of its atom's shortest bond."], "caution": "Some of these results are doubtful; see the notes after them.", "structure": {"cell": {"a": 4.512, "c": 9.102}, "sites": [["Ba", "1a", 0, 0, 0], ["Sr", "1b", 0, 0, 0.5], ["Zn", "2d", "1/3", "2/3", 0.2703], ["Ga", "2d", "1/3", "2/3", 0.7351]], "relaxed_in": "r²SCAN", "starting_structure": "a calculated one from the Alexandria database"}, "values": {"magnetic_order": "antiferromagnetic", "kind_of_order_is_decided_in_this_method": true, "net_moment_μB_per_formula_unit": 0.0, "site_moments_μB": {"Sr": [0.04, -0.04], "Ga": [0.09, -0.09]}, "list_of_orders": [{"order": "the ground state's order", "energy_meV_per_magnetic_atom": -7.7}, {"order": "parallel spins", "energy_meV_per_magnetic_atom": 0}, {"order": "no moments", "energy_meV_per_magnetic_atom": 21}]}, "ground_state": {"method": "r²SCAN", "program": "dft", "energy_above_hull_meV_per_atom": 29}, "notes_on_the_results": {"notes": ["By their coarse meshes of k-points, the list's energies can be several meV off.", "Spins are parallel out to 5.01 Å, and opposed in all of the Ga–Ga pairs at 5.48 Å and in none at 6.74 Å. The spins form (001) layers 4.3 to 4.8 Å apart, two up and two down. Only some starts reach its moments, and DFT often gives such a metal moments that the real one lacks, so this one's may not be real.", "This is the lowest state found from seven collinear starts. The list's distances and energies, per Ga, are from rougher runs with fewer k-points, on the structure relaxed from parallel spins. With the two compared states relaxed and with the full k-points, this state lies 10.9 meV per Ga below parallel spins."]}}